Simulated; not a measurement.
{"formula": "IrIn2Sn", "space_group": "Cmcm", "property": "Mössbauer parameters", "of": {"nucleus": "119Sn"}, "method": {"name": "r²SCAN", "program": "dft", "known_error": "In our tests its isomer shifts missed 27 measured ones by 0.12 mm/s on average, and its splittings were typically a quarter off, and too large for tin(II)."}, "notes": ["The parameters are for atoms at rest. Velocities are for the γ ray of 23.87 keV. The splitting has the sign of eQVzz, for the excited level's tabulated quadrupole moment Q of −132 mb (Stone, IAEA, INDC(NDS)-0833, 2021).", "The isomer shift is against CaSnO₃ or SnO₂, from the density at the nucleus by a straight line that is fitted to the measured shifts of 27 sites. How well it ranks similar crystals hasn't been tested.", "Spin–orbit coupling is left out, which can move the gradients at and beside Ir, In and Sn. In our tests it moved some heavy elements' by next to nothing, and Bi's in Bi₂Se₃ by over half.", "The remaining notes are on the crystal's structure and ground state.", "r²SCAN puts grey tin, the reference for Sn, about 0.1 eV per atom too far below white tin, the metal (against the real difference in Mehl et al., arXiv:2010.07168). So a metal's formation energy can be about 0.1 eV too high for each Sn atom, as our fit to measured intermetallics also finds, with a wide scatter. That changes its energy above the hull only where elemental Sn is a competing phase."], "values": {"sites": {"Sn": {"isomer_shift_mm_per_s": 2.28, "quadrupole_splitting_mm_per_s": -2.39, "Vzz_1e21_V_per_m2": 27.6, "asymmetry": 0.51, "Vzz_axis": "along c"}}}, "structure": {"cell": {"a": 3.974, "b": 9.443, "c": 9.027}, "sites": [["Ir", "4c", 0, 0.2231, 0.25], ["In", "8f", 0, 0.3586, 0.5489], ["Sn", "4c", 0, 0.9295, 0.25]], "relaxed_in": "r²SCAN", "starting_structure": "a calculated one from the Alexandria database"}, "ground_state": {"method": "r²SCAN", "program": "dft", "energy_above_hull_meV_per_atom": 124, "magnetic_order": "none"}, "notes_on_the_results": {"notes": ["By Löwdin's projections, Sn's valence shell holds 1.46 s and 2.26 p electrons, of which the p orbital along the axis of Vzz holds 0.56 electrons, and the two across it 0.85 each on average. These counts move charge from anions to cations, so they compare only between sites with like neighbours, and to about 0.03 electron. In our tests such counts followed large changes of a gradient, but not always those of about 10%. In a few test crystals an s electron was worth about +3.6 mm/s of shift, and a p electron −0.4."]}, "run_times": {"this_property": ["r²SCAN single point with electric field gradients, 2 runs (8 atoms): 10 s (1,176 k-points) and 19 s (2,520 k-points) on 16 vCPUs (AMD EPYC).", "r²SCAN single point (8 atoms, 640 k-points): 21 s on 4 vCPUs (AMD EPYC).", "Together these used 9.1 vCPU-minutes."]}}